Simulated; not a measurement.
{"formula": "Na2BaMnCl8", "space_group": "P2/m", "property": "relaxed structure and formation energy", "method": {"name": "r²SCAN+U+rVV10 (U = 1.7 eV on Mn)", "program": "dft", "known_error": "On oxides and halides with a U in our tests, it missed measured formation enthalpies by 0.03 eV per atom and volumes by 2% on average. Its competing phases and elements may have used any of our builds. Put on one zero, their energies agreed within 0.13 meV per atom in nine of ten, but about one magnetic run in fifty ended in another state."}, "notes": ["A learned potential took the relaxation's first steps, and DFT finished it. No distortion of lower symmetry was looked for, except any that an order of spins or orbitals brings, so the crystal may be unstable against one.", "The hull is built from a list of measured and predicted phases of these elements, in the same method. Most of those were relaxed by a learned potential and then loosely by DFT, which in a few left the potential's cell as it was.", "The energies of the metals with a U, and of O₂, F₂ and Cl₂, each have a shift that is fitted to measured formation enthalpies.", "A label such as Cl1 counts that element's sites, in the structure's order.", "The formation energy is relative to bcc Na, bcc Ba, Mn's fitted energy and Cl₂'s fitted energy.", "Our list of phases has no other structure of this formula, so none was compared.", "Its gap is called direct or indirect in the zone of the magnetic cell, which is twice as large as the crystal's primitive cell and folds its bands.", "In our tests on five chlorides and bromides, the gap in r²SCAN with a U was up to 1.5 eV too narrow.", "r²SCAN+U+rVV10 can choose the wrong magnetic order, or give one to a crystal that really has none."], "caution": "Some of these results are doubtful; see the notes after them.", "structure": {"cell": {"a": 5.649, "b": 8.613, "c": 6.686, "beta": 113.01}, "sites": [["Na", "2i", 0, 0.2535, 0], ["Ba", "1c", 0, 0, 0.5], ["Mn", "1f", 0, 0.5, 0.5], ["Cl", "2m", 0.3086, 0, 0.2047], ["Cl", "2n", 0.2242, 0.5, 0.2833], ["Cl", "4o", 0.2615, 0.3096, 0.7208]], "relaxed_in": "r²SCAN+U+rVV10 (U = 1.7 eV on Mn)", "before_relaxation": {"source": "a calculated one from the Alexandria database", "space_group": "P2/m", "cell": {"a": 5.94, "b": 8.64, "c": 6.983, "beta": 111.44}, "sites": [["Na", "2i", 0, 0.2517, 0], ["Ba", "1c", 0, 0, 0.5], ["Mn", "1f", 0, 0.5, 0.5], ["Cl", "2m", 0.2817, 0, 0.2105], ["Cl", "2n", 0.2176, 0.5, 0.2919], ["Cl", "4o", 0.2464, 0.3121, 0.7081]]}}, "values": {"formation_energy_eV_per_atom": -1.779, "energy_above_hull_meV_per_atom": 82, "band_gap_eV": 0.85, "gap_is_direct": true, "least_direct_gap_eV": 0.85, "density_g_per_cm3": 2.89, "volume_Å3_per_atom": 24.95, "magnetic_order": "antiferromagnetic", "kind_of_order_is_decided_in_this_method": false, "net_moment_μB_per_formula_unit": 0.0, "dimensions_of_bonding": 3, "is_polar": false, "nearest_neighbours_Å": {"Mn–Cl": 2.27, "Na–Cl": 2.8, "Ba–Cl": 3.1}, "neighbours": {"Na": "6 Cl (4 at 2.80 and 2 at 2.84 Å)", "Ba": "8 Cl (2 at 3.10, 4 at 3.13 and 2 at 3.62 Å) [2 more Cl at 4.34 Å]", "Mn": "6 Cl (2 at 2.27 and 4 at 2.31 Å) [MnCl₆ octahedron]", "Cl1": "2 Na at 2.80 Å (103° apart) and 2 Ba at 3.10 and 3.62 Å", "Cl2": "1 Mn at 2.27 Å and 2 Na at 2.80 Å", "Cl3": "1 Mn at 2.31 Å, 1 Na at 2.84 Å and 1 Ba at 3.13 Å"}, "shortest_distances_of_other_pairs_Å": {"Na–Mn": 3.96, "Na–Ba": 3.99}, "lowest_mixture_of_other_formulas": [{"formula": "Na2MnCl6", "space_group": "P2_1/c", "share_of_atoms": 0.75, "formation_energy_eV_per_atom": -1.496, "structure_is_from": "Alexandria"}, {"formula": "BaCl2", "space_group": "Pnma", "share_of_atoms": 0.25, "formation_energy_eV_per_atom": -2.955, "structure_is_from": "the Materials Project"}], "energy_above_that_mixture_meV_per_atom": 82}, "notes_on_the_results": {"notes": ["Through its 6 Cl, Na shares edges with 2 Na, 2 Ba and 2 Mn, and corners with 2 Ba. Through its 8 Cl, Ba shares edges with 4 Na, 2 Ba and 2 Mn, and corners with 4 Na. Through its 6 Cl, Mn shares edges with 4 Na and 2 Ba.", "The crystal's strongest bonds, judged by their lengths, formed layers before its relaxation, and now form a three-dimensional network. A bond that joins them, Ba–Cl, has shortened from 4.00 to 3.62 Å.", "The magnetic order is undecided, since the lowest states are too close to rank with confidence.", "The gap depends on the order: in r²SCAN+U+rVV10 and on the same k-points, another state, with a net moment of 3.0 μB per formula unit, has a gap that is 0.13 eV narrower.", "Occupations of the d shells' natural orbitals, out of 1 for each spin, with U = 1.7 eV on Mn: Mn, majority 1.00 × 3, 0.65 × 2 and minority 0.32, 0.30, 0.10, 0.09, 0.08."]}, "run_times": {"relaxation_and_ground_state": ["The learned potential PET-OMat, first guess at the structure, which DFT may not use (12 atoms): 10 s on 4 vCPUs (AMD EPYC).", "r²SCAN+U+rVV10 single point, 5 runs (12 atoms, spin-polarised): from 21 s (40 k-points, light settings) to 26 s (48 k-points, light settings) on 4 vCPUs (Intel Xeon), summing to 1.9 min.", "r²SCAN+U+rVV10 single point, 8 runs (spin-polarised): from 5 s (24 atoms, 24 k-points, light settings) to 17 s (12 atoms, 160 k-points) on 16 vCPUs, summing to 88 s.", "r²SCAN+U+rVV10 relaxation, 4 runs (spin-polarised): from 22 s (12 atoms, 144 k-points, 2 steps) to 34 s (24 atoms, 72 k-points, 2 steps) on 16 vCPUs (Intel Xeon), summing to 1.9 min.", "r²SCAN+U+rVV10 single point with band energies, 2 runs (24 atoms, 72 k-points, spin-polarised): 21 s (bands at 61 k-points) and 70 s (bands at 104 k-points) on 16 vCPUs.", "Together these used 86 vCPU-minutes."]}}